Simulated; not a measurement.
{"formula": "Mg5Ga4Sn", "space_group": "P4/mmm", "property": "relaxed structure and formation energy", "method": {"name": "r²SCAN", "program": "dft", "known_error": "On alloys and other crystals with few anions or none in our tests, it missed measured formation enthalpies by 0.05 eV per atom and volumes by 1.5% on average. Its competing phases and elements may have used any of our builds. Put on one zero, their energies agreed within 0.13 meV per atom in nine of ten, but about one magnetic run in fifty ended in another state."}, "notes": ["The values with spin–orbit coupling rest on a further run, with no atom moved. All the others leave it out.", "The hull is built from a list of measured and predicted phases of these elements, in the same method. Most of those were relaxed by a learned potential and then loosely by DFT, which in a few left the potential's cell as it was.", "The states at the Fermi level are averaged over about 0.1 eV.", "A label such as Mg1 counts that element's sites, in the structure's order.", "The formation energy is relative to hcp Mg, α-Ga and grey Sn.", "r²SCAN puts grey tin, the reference for Sn, about 0.1 eV per atom too far below white tin, the metal (against the real difference in Mehl et al., arXiv:2010.07168). So a metal's formation energy can be about 0.1 eV too high for each Sn atom, as our fit to measured intermetallics also finds, with a wide scatter. That changes its energy above the hull only where elemental Sn is a competing phase."], "caution": "Some of these results are doubtful; see the notes after them.", "values": {"formation_energy_eV_per_atom": -0.108, "energy_above_hull_meV_per_atom": 84, "cohesive_energy_eV_per_atom": 2.43, "band_gap_eV": 0.0, "states_at_fermi_level_per_eV_per_atom": 0.34, "unenhanced_sommerfeld_coefficient_mJ_per_K2_per_mol_of_atoms": 0.81, "density_g_per_cm3": 4.41, "volume_Å3_per_atom": 19.53, "magnetic_order": "none", "formation_energy_with_spin_orbit_eV_per_atom": -0.108, "band_gap_with_spin_orbit_eV": 0.0, "states_at_fermi_level_with_spin_orbit_per_eV_per_atom": 0.34, "dimensions_of_bonding": 3, "is_polar": false, "nearest_neighbours_Å": {"Mg–Ga": 2.91, "Sn–Sn": 3.11}, "neighbours": {"Mg1": "8 Ga at 2.94 Å and 4 Mg at 3.11 Å [cuboctahedron]", "Mg2": "8 Ga at 2.94 Å and 4 Mg at 3.11 Å [cuboctahedron]", "Mg3": "4 Ga at 2.91 Å, 4 Mg at 3.11 Å and 4 Sn at 3.21 Å [cuboctahedron]", "Ga1": "8 Mg at 2.94 Å and 4 Ga at 3.11 Å [cuboctahedron]", "Ga2": "8 Mg (4 at 2.91 and 4 at 2.94 Å) and 4 Ga at 3.11 Å [cuboctahedron]", "Sn": "4 Sn at 3.11 Å and 8 Mg at 3.21 Å"}, "lowest_mixture_of_other_formulas": [{"formula": "MgGa", "space_group": "Cmcm", "share_of_atoms": 0.4, "formation_energy_eV_per_atom": -0.173, "structure_is_by_analogy": true}, {"formula": "MgGa2", "space_group": "P6_3/mmc", "share_of_atoms": 0.3, "formation_energy_eV_per_atom": -0.149, "structure_is_from": "the Materials Project"}, {"formula": "Mg2Sn", "space_group": "Fm-3m", "share_of_atoms": 0.3, "formation_energy_eV_per_atom": -0.26, "structure_is_from": "the Materials Project"}], "energy_above_that_mixture_meV_per_atom": 84}, "structure": {"cell": {"a": 3.109, "c": 20.208}, "sites": [["Mg", "1a", 0, 0, 0], ["Mg", "2g", 0, 0, 0.1936], ["Mg", "2g", 0, 0, 0.3843], ["Ga", "2h", 0.5, 0.5, 0.0966], ["Ga", "2h", 0.5, 0.5, 0.2902], ["Sn", "1d", 0.5, 0.5, 0.5]], "relaxed_in": "r²SCAN", "before_relaxation": {"source": "a calculated one from the Alexandria database", "space_group": "P4/mmm", "cell": {"a": 3.411, "c": 17.534}, "sites": [["Mg", "1a", 0, 0, 0], ["Mg", "2g", 0, 0, 0.1901], ["Mg", "2g", 0, 0, 0.3808], ["Ga", "2h", 0.5, 0.5, 0.0943], ["Ga", "2h", 0.5, 0.5, 0.2849], ["Sn", "1d", 0.5, 0.5, 0.5]]}}, "notes_on_the_results": {"notes": ["DFT reaches this structure both by itself and after a learned potential has taken the relaxation's first steps. No distortion of lower symmetry was looked for, except any that an order of spins or orbitals brings, so the crystal may be unstable against one.", "The crystal's relaxation moved far from the starting structure.", "Another structure of this formula, one from Alexandria in space group P4/mmm too, lies 5 meV per atom above the crystal, which counts as a tie, and has nearly the same volume.", "No moments survive from a start with parallel spins."]}, "run_times": {"relaxation_and_ground_state": ["The learned potential PET-MAD, first guess at the structure, which DFT may not use (10 atoms): 17 s on 4 vCPUs (AMD EPYC).", "r²SCAN single point, 5 runs (10 atoms): from 9 s (162 k-points, light settings) to 19 s (162 k-points, spin-polarised, light settings) on 4 vCPUs (AMD EPYC), summing to 72 s.", "r²SCAN relaxation, 3 runs (10 atoms): from 11 s (64 k-points, 4 steps) to 25 s (196 k-points, 6 steps) on 4 vCPUs (AMD EPYC), summing to 58 s.", "r²SCAN relaxation, 2 runs (10 atoms): 13 s (484 k-points, 6 steps) and 24 s (256 k-points, 13 steps) on 16 vCPUs (AMD EPYC).", "r²SCAN single point with band energies (10 atoms, 242 k-points, bands at 126 k-points): 10 s on 16 vCPUs (AMD EPYC).", "r²SCAN single point with density of states (10 atoms, 98 k-points, 784-point k-mesh for the density of states): 20 s on 4 vCPUs (AMD EPYC).", "r²SCAN+SOC single point with density of states (10 atoms, 98 k-points, 784-point k-mesh for the density of states): 17 s on 16 vCPUs (AMD EPYC).", "Together these used 28 vCPU-minutes."]}}